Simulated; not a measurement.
{"material": "WIr₃ on Ga₂AsP(001)", "family": "metallic compounds on III–V and II–VI semiconductors", "design": {"semiconductor": "Ga2AsP", "face": "(001)", "contact": "WIr3"}, "name": "WIr₃ on Ga₂AsP(001)", "semiconductor": "Ga2AsP", "semiconductor_face": "(001)", "contact": "WIr3", "contact_structure": "relaxed from COD 1538094", "contact_space_group": "P6_3/mmc", "spin": "none, so any magnetic order is left out", "terminating_element": null, "segregated_element": null, "method": "Periodic cells of alternating semiconductor and contact, each with two interfaces and its own orientation of the contact, which takes the strain. The learned potential PET-MAD chose each cell's endings and arrangement. Our DFT code then relaxed all but the semiconductor's middle in r²SCAN (PAW, 480 eV). A barrier joins r²SCAN's Fermi level to the bulk's HSE06 band edges through the electrostatic potential in that middle, with spin–orbit coupling in the valence edge. It and the interface energy are means of the cell's two interfaces. The interface energy is against the bulk semiconductor and the strained contact, whose strain energy is the learned potential's, at the chemical potentials given, which are in the middle of any range that is left free, and against the pure element for any added atoms. That with no reservoir has each cell at the potentials that favour it least, of those that the two crystals allow with the difference between the two mixed elements held as given. A relaxation has settled once its forces are under 0.12 eV/Å and the next step promises under 0.03 eV, or once they are under 0.35 eV/Å and two steps have gained under 0.03 eV.", "check_against_measurements": {"summary": "This method failed its comparison with measurements on such contacts. Against 47 published barriers of cleanly laid contacts on III–V crystals, nearly all pure metals and two on an antimony-covered face, it was 0.30 eV off (root mean square), and 0.19 eV too low on average. The difference between two contacts on one crystal was 0.22 eV off, which is worse than the 0.17 eV of predicting none, though the difference between two semiconductors under one metal did beat that. These compounds, the ordered alloys and interface energies are unchecked. So these values are this method's, and aren't known to be a real contact's.", "properties": {}}, "notes": ["with one cell, the barrier is that of the arrangement found, and another search could give a different one", "arsenic's chemical potential is against its layers as r²SCAN relaxed them, which lie much further apart than in grey arsenic", "every interface is clean and at 0 K; the search lets the outer 3 to 4 Å of each crystal mix, which for a reactive metal can take up most or all of the contact, as that may be only 11 Å thick", "the search is short and can miss the lowest arrangement, and the barriers have no image lowering or band bending", "the k-mesh is shifted to leave out the zone's centre, so states at a band's very edge aren't sampled; a negative barrier means that the Fermi level lies in the band, and its size is rough", "VASP supplied the band edges' small steps from the k-mesh to the true extrema, and the spin–orbit shift", "the two mixed elements' chemical potentials differ as the energies of formation of GaAs and GaP do, or as nearly as the contact allows", "Ga₂AsP is an ordered crystal, which stands for the alloy with equal parts"], "caution": "Some of these results are doubtful; see the notes after them.", "electron_barrier_eV": 0.99, "hole_barrier_eV": 0.82, "hse06_band_gap_eV": 1.81, "interface_energy_J_per_m2": 1.39, "interface_energy_with_no_reservoir_J_per_m2": 1.6, "values_are": "means over the cells", "cells_without_a_result": 0, "barrier_standard_error_eV": 0.14, "barrier_standard_error_is": "from the 0.14 eV by which such a contact's cells usually scatter", "chemical_potentials_against_the_elements_eV": {"Ga": -0.44, "As": -0.44, "P": -0.59, "W": -0.73, "Ir": -0.24}, "cells": [{"contact_face": "(10-11)", "contact_strains_percent": [0.9, -0.0], "area_angstrom2": 108.1, "formula": "As28Ga63Ir84P35W24", "electron_barrier_eV": 0.99, "hole_barrier_eV": 0.82, "interface_energy_J_per_m2": 1.39, "rough_electron_barriers_at_the_semiconductors_upper_and_lower_faces_from_the_field_in_its_middle_eV": [1.11, 0.87], "k_mesh": [6, 2, 1], "largest_force_eV_per_angstrom": 0.053, "relaxation_settled": true, "thickest_mixed_layer_angstrom": 0.0, "contact_atoms": 108, "contact_atoms_over_3.6_angstrom_from_the_semiconductors": 70, "structure_from_the_learned_potential": {"lattice_angstrom": [[3.93, 3.931, 0.0], [-15.722, 11.792, 0.0], [-1.924, 0.1, 39.398]], "species": ["Ir", "Ir", "Ir", "Ir", "Ir", "Ir", "Ir", "Ir", "Ir", "W", "W", "W", "W", "Ir", "Ir", "Ir", "W", "W", "Ir", "Ir", "Ir", "Ir", "Ir", "Ir", "Ir", "Ir", "Ir", "Ir", "Ir", "Ir", "P", "P", "P", "P", "P", "P", "Ga", "Ga", "Ga", "Ga", "Ga", "Ga", "Ga", "As", "As", "As", "As", "As", "As", "As", "Ga", "Ga", "Ga", "Ga", "Ga", "Ga", "Ga", "P", "P", "P", "P", "P", "P", "P", "Ga", "Ga", "Ga", "Ga", "Ga", "Ga", "Ga", "As", "As", "As", "As", "As", "As", "As", "Ga", "Ga", "Ga", "Ga", "Ga", "Ga", "Ga", "P", "P", "P", "P", "P", "P", "P", "Ga", "Ga", "Ga", "Ga", "Ga", "Ga", "Ga", "As", "As", "As", "As", "As", "As", "As", "Ga", "Ga", "Ga", "Ga", "Ga", "Ga", "Ga", "P", "P", "P", "P", "P", "P", "P", "Ga", "Ga", "Ga", "Ga", "Ga", "Ga", "Ga", "As", "As", "As", "As", "As", "As", "As", "Ga", "Ga", "Ga", "Ga", "Ga", "Ga", "Ga", "P", "P", "P", "P", "P", "P", "P", "Ga", "Ga", "Ga", "Ga", "P", "Ga", "Ga", "Ga", "Ir", "Ir", "Ir", "Ir", "Ir", "Ir", "Ir", "Ir", "Ir", "Ir", "Ir", "Ir", "W", "W", "W", "Ir", "Ir", "Ir", "W", "W", "W", "Ir", "Ir", "Ir", "Ir", "Ir", "Ir", "Ir", "Ir", "Ir", "Ir", "Ir", "Ir", "Ir", "Ir", "Ir", "W", "W", "W", "Ir", "Ir", "Ir", "Ir", "Ir", "Ir", "W", "W", "W", "Ir", "Ir", "Ir", "Ir", "Ir", "Ir", "Ir", "Ir", "Ir", "Ir", "Ir", "Ir", "W", "W", "W", "Ir", "Ir", "Ir", "Ir", "Ir", "Ir", "W", "W", "W", "Ir", "Ir", "Ir", "Ir", "Ir", "Ir"], "cartesian_positions_angstrom": [[-2.05, 2.012, -16.854], [-4.681, 8.526, -16.802], [-0.088, 3.975, -16.843], [-6.629, 6.572, -16.796], [-9.248, 13.136, -16.766], [-11.218, 11.163, -16.753], [-13.686, 11.66, -15.733], [-0.534, 6.408, -15.734], [-7.107, 9.0, -15.638], [-2.522, 4.444, -15.723], [-11.688, 13.604, -15.689], [-9.086, 7.054, -15.592], [-2.426, 8.254, -15.306], [2.112, 3.762, -15.298], [-4.417, 6.308, -15.239], [-10.966, 8.968, -15.119], [0.19, 1.765, -15.212], [-8.952, 10.854, -15.063], [-4.834, 8.756, -14.126], [-2.266, 2.232, -14.134], [-9.503, 13.418, -14.092], [-6.84, 6.739, -14.098], [-11.444, 11.464, -14.051], [-0.27, 4.247, -14.105], [-2.226, 6.084, -13.654], [-13.397, 13.399, -13.641], [-4.235, 4.11, -13.607], [-11.486, 15.38, -13.605], [-8.764, 8.63, -13.498], [-6.792, 10.646, -13.46], [-2.544, 8.558, -12.878], [1.94, 3.814, -12.882], [-9.369, 11.532, -12.715], [-2.012, 3.952, -12.584], [-13.324, 11.296, -12.543], [-6.47, 8.448, -12.496], [0.061, 3.954, -11.285], [-7.401, 11.632, -11.207], [-4.286, 8.071, -11.26], [-11.384, 11.621, -11.19], [-15.583, 11.707, -11.166], [-4.06, 3.996, -11.154], [-8.436, 7.991, -11.07], [-4.02, 6.028, -9.836], [0.042, 1.949, -9.829], [-11.645, 9.685, -9.758], [-11.704, 13.647, -9.798], [-0.015, 5.908, -9.794], [-7.984, 6.003, -9.731], [-7.891, 9.851, -9.595], [-9.751, 13.721, -8.344], [-2.016, 5.926, -8.357], [-13.712, 13.715, -8.345], [-5.947, 5.939, -8.338], [-1.951, 1.968, -8.348], [-5.925, 9.804, -8.215], [-9.818, 9.837, -8.189], [-13.74, 11.763, -6.991], [-9.827, 7.852, -6.908], [-9.828, 11.815, -6.925], [-1.976, 7.881, -6.997], [-5.9, 7.841, -6.926], [1.977, 3.917, -7.006], [-1.973, 3.942, -7.004], [-11.791, 11.792, -5.61], [-7.861, 7.862, -5.61], [-7.861, 11.792, -5.61], [-3.93, 3.931, -5.61], [-3.93, 7.862, -5.61], [0.0, 0.0, -5.61], [0.0, 3.931, -5.61], [-11.791, 13.758, -4.171], [-7.861, 9.827, -4.171], [-11.791, 9.827, -4.171], [-3.93, 5.896, -4.171], [-3.93, 9.827, -4.171], [0.0, 1.965, -4.171], [0.0, 5.896, -4.171], [-13.756, 13.758, -2.731], [-9.826, 9.827, -2.731], [-9.826, 13.758, -2.731], [-5.896, 5.896, -2.731], [-5.896, 9.827, -2.731], [-1.965, 1.965, -2.731], [-1.965, 5.896, -2.731], [-13.756, 11.792, -1.39], [-9.826, 7.862, -1.39], [-9.826, 11.792, -1.39], [-1.965, 7.862, -1.39], [-5.896, 7.862, -1.39], [1.965, 3.931, -1.39], [-1.965, 3.931, -1.39], [-11.791, 11.792, -0.048], [-7.861, 7.862, -0.048], [-7.861, 11.792, -0.048], [-3.93, 3.931, -0.048], [-3.93, 7.862, -0.048], [0.0, 0.0, -0.048], [0.0, 3.931, -0.048], [-11.791, 13.758, 1.39], [-7.861, 9.827, 1.39], [-11.791, 9.827, 1.39], [-3.93, 5.896, 1.39], [-3.93, 9.827, 1.39], [0.0, 1.965, 1.39], [0.0, 5.896, 1.39], [-13.756, 13.758, 2.83], [-9.826, 9.827, 2.83], [-9.826, 13.758, 2.83], [-5.896, 5.896, 2.83], [-5.896, 9.827, 2.83], [-1.965, 1.965, 2.83], [-1.965, 5.896, 2.83], [-13.756, 11.792, 4.172], [-9.826, 7.862, 4.172], [-9.826, 11.792, 4.172], [-1.965, 7.862, 4.172], [-5.896, 7.862, 4.172], [1.965, 3.931, 4.172], [-1.965, 3.931, 4.172], [-11.791, 11.792, 5.513], [-7.861, 7.862, 5.513], [-7.861, 11.792, 5.513], [-3.93, 3.931, 5.513], [-3.93, 7.862, 5.513], [0.0, 0.0, 5.513], [0.0, 3.931, 5.513], [-11.801, 13.789, 6.881], [-7.895, 9.805, 7.047], [-11.782, 9.839, 7.049], [-3.886, 5.859, 6.918], [-3.892, 9.779, 7.038], [0.012, 1.987, 6.917], [-0.021, 5.91, 6.889], [-9.916, 14.099, 8.35], [1.994, 1.996, 8.324], [-1.995, 2.147, 8.266], [-1.936, 5.884, 8.366], [-5.758, 5.562, 8.416], [-5.898, 9.556, 8.447], [-9.831, 10.066, 8.589], [1.935, 4.043, 9.406], [-10.15, 12.164, 9.572], [-5.646, 7.509, 9.612], [-13.851, 12.004, 9.846], [-1.622, 7.613, 9.896], [-1.895, 4.026, 9.824], [-6.517, 10.668, 10.455], [-8.234, 12.252, 10.835], [-3.653, 7.472, 10.95], [0.171, 3.766, 10.916], [-0.397, 0.434, 10.995], [-9.573, 9.627, 11.221], [-11.677, 11.869, 11.348], [-7.032, 7.04, 11.389], [-2.666, 2.538, 11.518], [-1.034, 7.047, 12.259], [-2.946, 5.047, 12.304], [-9.397, 7.581, 12.338], [-7.455, 9.597, 12.341], [-14.008, 12.138, 12.327], [-12.104, 14.104, 12.483], [-11.358, 9.546, 12.803], [-0.294, 2.293, 12.829], [-2.956, 8.954, 12.928], [-9.387, 11.457, 12.948], [1.665, 4.286, 12.928], [-4.912, 6.934, 12.993], [-0.824, 4.797, 13.831], [-9.931, 13.941, 13.893], [-7.298, 7.433, 14.037], [-2.73, 2.808, 14.005], [-11.854, 11.905, 14.034], [-5.333, 9.346, 14.076], [-4.632, 4.721, 14.373], [1.944, 2.052, 14.432], [-7.195, 11.235, 14.488], [-2.632, 6.681, 14.425], [-9.169, 9.262, 14.516], [0.006, 0.133, 14.477], [-11.619, 9.727, 15.583], [-0.502, 2.561, 15.547], [-9.656, 11.711, 15.623], [1.478, 4.522, 15.583], [-3.119, 9.106, 15.627], [-5.075, 7.149, 15.648], [-13.506, 11.601, 16.118], [-6.972, 9.032, 16.175], [-0.428, 6.381, 16.085], [-11.532, 13.593, 16.113], [-8.928, 7.064, 16.171], [-2.365, 4.449, 16.08], [-0.238, 0.332, 17.167], [-9.426, 9.512, 17.226], [-2.853, 6.886, 17.178], [1.735, 2.278, 17.177], [-7.444, 11.473, 17.237], [-4.81, 4.906, 17.18], [-2.123, 2.219, 17.711], [-11.3, 11.381, 17.758], [-4.755, 8.78, 17.773], [-0.15, 4.176, 17.702], [-9.324, 13.347, 17.755], [-6.702, 6.797, 17.761], [-2.599, 4.66, 18.786], [-11.772, 13.827, 18.826], [-9.164, 7.29, 18.862], [-0.633, 6.625, 18.79], [-13.734, 11.861, 18.83], [-7.199, 9.256, 18.864], [0.114, 1.948, 19.332], [-9.074, 11.127, 19.398], [-2.509, 8.502, 19.337], [2.077, 3.91, 19.336], [-11.039, 9.162, 19.401], [-4.478, 6.534, 19.34], [-2.335, 2.439, 20.402], [-11.521, 11.608, 20.48], [-4.978, 8.999, 20.448], [-0.367, 4.397, 20.407], [-9.545, 13.569, 20.474], [-6.926, 7.014, 20.442], [-4.217, 4.316, 20.945], [-13.398, 13.492, 20.991], [-6.864, 10.876, 21.025], [-2.251, 6.281, 20.942], [-11.419, 15.447, 20.987], [-8.827, 8.912, 21.023], [-4.703, 6.749, 22.019], [1.85, 4.171, 22.032], [-11.26, 9.386, 22.122], [-2.724, 8.728, 22.017], [-0.132, 2.192, 22.026], [-9.298, 11.353, 22.127]]}, "structure_relaxed_in_r2scan": {"lattice_angstrom": [[3.93, 3.931, 0.0], [-15.722, 11.792, 0.0], [-1.935, 0.124, 39.248]], "species": ["Ir", "Ir", "Ir", "Ir", "Ir", "Ir", "Ir", "Ir", "Ir", "W", "W", "W", "W", "Ir", "Ir", "Ir", "W", "W", "Ir", "Ir", "Ir", "Ir", "Ir", "Ir", "Ir", "Ir", "Ir", "Ir", "Ir", "Ir", "P", "P", "P", "P", "P", "P", "Ga", "Ga", "Ga", "Ga", "Ga", "Ga", "Ga", "As", "As", "As", "As", "As", "As", "As", "Ga", "Ga", "Ga", "Ga", "Ga", "Ga", "Ga", "P", "P", "P", "P", "P", "P", "P", "Ga", "Ga", "Ga", "Ga", "Ga", "Ga", "Ga", "As", "As", "As", "As", "As", "As", "As", "Ga", "Ga", "Ga", "Ga", "Ga", "Ga", "Ga", "P", "P", "P", "P", "P", "P", "P", "Ga", "Ga", "Ga", "Ga", "Ga", "Ga", "Ga", "As", "As", "As", "As", "As", "As", "As", "Ga", "Ga", "Ga", "Ga", "Ga", "Ga", "Ga", "P", "P", "P", "P", "P", "P", "P", "Ga", "Ga", "Ga", "Ga", "Ga", "Ga", "Ga", "As", "As", "As", "As", "As", "As", "As", "Ga", "Ga", "Ga", "Ga", "Ga", "Ga", "Ga", "P", "P", "P", "P", "P", "P", "P", "Ga", "Ga", "Ga", "Ga", "P", "Ga", "Ga", "Ga", "Ir", "Ir", "Ir", "Ir", "Ir", "Ir", "Ir", "Ir", "Ir", "Ir", "Ir", "Ir", "W", "W", "W", "Ir", "Ir", "Ir", "W", "W", "W", "Ir", "Ir", "Ir", "Ir", "Ir", "Ir", "Ir", "Ir", "Ir", "Ir", "Ir", "Ir", "Ir", "Ir", "Ir", "W", "W", "W", "Ir", "Ir", "Ir", "Ir", "Ir", "Ir", "W", "W", "W", "Ir", "Ir", "Ir", "Ir", "Ir", "Ir", "Ir", "Ir", "Ir", "Ir", "Ir", "Ir", "W", "W", "W", "Ir", "Ir", "Ir", "Ir", "Ir", "Ir", "W", "W", "W", "Ir", "Ir", "Ir", "Ir", "Ir", "Ir"], "cartesian_positions_angstrom": [[-2.054, 1.984, -16.793], [-4.682, 8.526, -16.731], [-0.087, 3.95, -16.75], [-6.632, 6.584, -16.731], [-9.22, 13.123, -16.72], [-11.211, 11.148, -16.697], [-13.666, 11.604, -15.683], [-0.529, 6.379, -15.638], [-7.084, 9.005, -15.587], [-2.522, 4.393, -15.614], [-11.67, 13.574, -15.591], [-9.057, 7.044, -15.496], [-2.445, 8.248, -15.179], [2.141, 3.717, -15.202], [-4.415, 6.312, -15.168], [-10.958, 8.947, -15.089], [0.181, 1.756, -15.093], [-8.956, 10.88, -15.05], [-4.809, 8.731, -14.037], [-2.266, 2.197, -14.053], [-9.5, 13.351, -14.018], [-6.833, 6.801, -14.013], [-11.455, 11.417, -13.982], [-0.242, 4.174, -13.923], [-2.247, 6.04, -13.66], [-13.388, 13.34, -13.601], [-4.268, 4.09, -13.539], [-11.449, 15.349, -13.557], [-8.76, 8.725, -13.46], [-6.775, 10.654, -13.431], [-2.43, 8.798, -12.771], [2.002, 3.706, -12.794], [-9.401, 11.409, -12.657], [-2.074, 3.946, -12.503], [-13.333, 11.251, -12.479], [-6.475, 8.515, -12.413], [0.1, 3.992, -11.304], [-7.399, 11.631, -11.192], [-4.187, 8.066, -11.329], [-11.447, 11.618, -11.155], [-15.711, 11.757, -11.126], [-4.015, 3.982, -11.079], [-8.396, 8.015, -11.031], [-4.008, 6.051, -9.837], [0.026, 2.001, -9.829], [-11.648, 9.677, -9.737], [-11.714, 13.666, -9.799], [-0.015, 5.892, -9.768], [-7.986, 5.984, -9.742], [-7.9, 9.876, -9.556], [-9.762, 13.732, -8.342], [-2.021, 5.931, -8.344], [-13.719, 13.719, -8.345], [-5.946, 5.95, -8.35], [-1.951, 1.98, -8.336], [-5.918, 9.801, -8.212], [-9.827, 9.842, -8.163], [-13.745, 11.772, -6.985], [-9.825, 7.849, -6.899], [-9.833, 11.827, -6.917], [-1.971, 7.893, -6.994], [-5.9, 7.841, -6.922], [1.981, 3.922, -7.001], [-1.979, 3.95, -6.99], [-11.791, 11.792, -5.61], [-7.861, 7.862, -5.61], [-7.861, 11.792, -5.61], [-3.93, 3.931, -5.61], [-3.93, 7.862, -5.61], [0.0, 0.0, -5.61], [0.0, 3.931, -5.61], [-11.791, 13.758, -4.171], [-7.861, 9.827, -4.171], [-11.791, 9.827, -4.171], [-3.93, 5.896, -4.171], [-3.93, 9.827, -4.171], [0.0, 1.965, -4.171], [0.0, 5.896, -4.171], [-13.756, 13.758, -2.731], [-9.826, 9.827, -2.731], [-9.826, 13.758, -2.731], [-5.896, 5.896, -2.731], [-5.896, 9.827, -2.731], [-1.965, 1.965, -2.731], [-1.965, 5.896, -2.731], [-13.756, 11.792, -1.39], [-9.826, 7.862, -1.39], [-9.826, 11.792, -1.39], [-1.965, 7.862, -1.39], [-5.896, 7.862, -1.39], [1.965, 3.931, -1.39], [-1.965, 3.931, -1.39], [-11.791, 11.792, -0.048], [-7.861, 7.862, -0.048], [-7.861, 11.792, -0.048], [-3.93, 3.931, -0.048], [-3.93, 7.862, -0.048], [0.0, 0.0, -0.048], [0.0, 3.931, -0.048], [-11.791, 13.758, 1.39], [-7.861, 9.827, 1.39], [-11.791, 9.827, 1.39], [-3.93, 5.896, 1.39], [-3.93, 9.827, 1.39], [0.0, 1.965, 1.39], [0.0, 5.896, 1.39], [-13.756, 13.758, 2.83], [-9.826, 9.827, 2.83], [-9.826, 13.758, 2.83], [-5.896, 5.896, 2.83], [-5.896, 9.827, 2.83], [-1.965, 1.965, 2.83], [-1.965, 5.896, 2.83], [-13.756, 11.792, 4.172], [-9.826, 7.862, 4.172], [-9.826, 11.792, 4.172], [-1.965, 7.862, 4.172], [-5.896, 7.862, 4.172], [1.965, 3.931, 4.172], [-1.965, 3.931, 4.172], [-11.791, 11.792, 5.513], [-7.861, 7.862, 5.513], [-7.861, 11.792, 5.513], [-3.93, 3.931, 5.513], [-3.93, 7.862, 5.513], [0.0, 0.0, 5.513], [0.0, 3.931, 5.513], [-11.804, 13.786, 6.864], [-7.887, 9.803, 7.057], [-11.777, 9.838, 7.045], [-3.888, 5.862, 6.916], [-3.9, 9.774, 7.03], [0.012, 1.986, 6.923], [-0.032, 5.91, 6.894], [-9.92, 14.117, 8.332], [2.003, 1.997, 8.331], [-2.0, 2.151, 8.28], [-1.948, 5.877, 8.385], [-5.773, 5.546, 8.408], [-5.886, 9.517, 8.461], [-9.829, 10.069, 8.612], [1.943, 4.044, 9.381], [-10.162, 12.187, 9.536], [-5.639, 7.482, 9.604], [-13.849, 12.0, 9.83], [-1.601, 7.606, 9.894], [-1.902, 4.026, 9.853], [-6.505, 10.653, 10.477], [-8.228, 12.274, 10.793], [-3.628, 7.322, 10.946], [0.183, 3.762, 10.894], [-0.372, 0.414, 10.98], [-9.562, 9.621, 11.221], [-11.713, 11.944, 11.295], [-7.021, 7.033, 11.388], [-2.704, 2.506, 11.534], [-1.058, 7.044, 12.273], [-2.979, 5.043, 12.332], [-9.425, 7.605, 12.374], [-7.461, 9.588, 12.353], [-14.014, 12.161, 12.37], [-12.083, 14.136, 12.486], [-11.365, 9.578, 12.796], [-0.27, 2.312, 12.847], [-2.954, 8.95, 12.931], [-9.393, 11.457, 12.915], [1.674, 4.32, 12.937], [-4.911, 6.968, 13.016], [-0.817, 4.814, 13.804], [-9.921, 13.95, 13.854], [-7.289, 7.422, 14.013], [-2.722, 2.836, 14.009], [-11.845, 11.938, 14.02], [-5.322, 9.376, 14.054], [-4.638, 4.734, 14.348], [1.941, 2.069, 14.382], [-7.217, 11.249, 14.436], [-2.649, 6.685, 14.423], [-9.161, 9.288, 14.512], [-0.015, 0.16, 14.481], [-11.606, 9.745, 15.586], [-0.502, 2.573, 15.562], [-9.648, 11.72, 15.624], [1.471, 4.53, 15.59], [-3.128, 9.098, 15.63], [-5.065, 7.154, 15.661], [-13.519, 11.621, 16.089], [-6.97, 9.041, 16.145], [-0.434, 6.386, 16.066], [-11.529, 13.608, 16.081], [-8.927, 7.081, 16.147], [-2.36, 4.463, 16.064], [-0.236, 0.334, 17.134], [-9.412, 9.511, 17.181], [-2.847, 6.88, 17.155], [1.739, 2.283, 17.163], [-7.434, 11.476, 17.204], [-4.809, 4.897, 17.163], [-2.139, 2.243, 17.69], [-11.309, 11.411, 17.726], [-4.765, 8.795, 17.744], [-0.154, 4.182, 17.67], [-9.322, 13.362, 17.703], [-6.708, 6.801, 17.717], [-2.604, 4.66, 18.761], [-11.78, 13.835, 18.783], [-9.155, 7.29, 18.823], [-0.628, 6.63, 18.766], [-13.729, 11.881, 18.784], [-7.191, 9.259, 18.825], [0.102, 1.96, 19.294], [-9.065, 11.14, 19.333], [-2.517, 8.502, 19.3], [2.068, 3.921, 19.293], [-11.039, 9.174, 19.339], [-4.48, 6.546, 19.299], [-2.343, 2.443, 20.37], [-11.517, 11.623, 20.42], [-4.974, 9.001, 20.409], [-0.36, 4.383, 20.358], [-9.531, 13.57, 20.401], [-6.912, 7.01, 20.387], [-4.233, 4.328, 20.894], [-13.41, 13.511, 20.928], [-6.873, 10.896, 20.958], [-2.266, 6.29, 20.921], [-11.426, 15.462, 20.91], [-8.825, 8.922, 20.956], [-4.705, 6.755, 21.979], [1.858, 4.174, 21.983], [-11.25, 9.4, 22.044], [-2.739, 8.739, 21.975], [-0.148, 2.178, 21.99], [-9.306, 11.368, 22.043]]}}], "notes_on_the_results": {"notes": ["the search could add or remove atoms at the chemical potentials given, as if from a reservoir, and the interface energy includes what that gained; had the two crystals been their only source, with pure elements left over or the alloy's proportions shifted, the same cells would give 1.60 J/m², or less if those elements reacted in turn", "along (001) this ordered alloy is a stack of pure planes, and the search tried only three of each face's four endings, so which parent compound's layer meets the contact, and a surplus of up to a plane, may come from that limit or from only a slight preference"]}, "run_times": ["structure search with the learned potential PET-MAD, 4 runs (173 to 234 atoms): 822 to 1,575 s each on 16 vCPUs (AMD EPYC).", "r²SCAN relaxation in our DFT code (234 atoms): 835 s on 60 vCPUs (AMD EPYC).", "r²SCAN single point in our DFT code (234 atoms): 1,750 s on 60 vCPUs (Intel Xeon)."]}